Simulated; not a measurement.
{"formula": "K2ZrGe2O7", "space_group": "C2/c", "property": "point defect", "of": {"defect": "Zr on Ge's site"}, "method": {"name": "HSE06 supercell at one k-point, with the atoms held where r²SCAN left them after a search in PBEsol, and corrected for its size", "program": "VASP 6.6.1, with our DFT code for the band gap and the permittivities, and pydefect 0.10.1 for the correction", "known_error": "This sort of defect wasn't checked systematically, but donors' levels deeper than 0.1 eV were 0.3 eV from measured ones on average, and anion vacancies' 0.5 eV; it binds localised holes less deeply than our study in r²SCAN, by up to 2 eV in the widest gaps."}, "notes": ["Charges from +2 to −2 were calculated, in a supercell of 72 atoms whose images lie 9.7 Å apart. There, at one mean-value k-point, away from Γ, VASP relaxed 19 defect structures with PBEsol, and then, with r²SCAN, the best at each charge that the defect held. A relaxation stops, often at its first step in the second functional, once it is predicted to gain under 4 meV more in the first or 8 meV in the second, and that gain is counted. One that runs out of steps may have up to 50 meV left. The size correction (after Kumagai and Oba) uses a static permittivity of 10.4 to 13.9 by axis.", "VASP then ran HSE06 on five of the defect's structures and on the perfect cell, with the atoms held. Those are the states that were stable in r²SCAN or might become so, with any other spin that lay lowest in PBEsol but that neither of the two could hold, and the hybrid hasn't tested any other charge. The valence-band top is the perfect cell's highest level, moved by r²SCAN's step from its k-point to the true top, and the gap of 5.9 eV is HSE06's by our DFT code.", "Where Zr has a partly filled d or f shell, its levels are less sure, since its structures and spins come from semilocal functionals, and a hybrid too can misplace such a shell.", "Each charge's spin was chosen at a k-point that splits degenerate levels, and in PBEsol unless another came close there, so a higher one may be the true one. An electron that might trap itself beside it wasn't sought. Only the nearest neighbours are listed, so longer bonds may be left out.", "The remaining notes are on the crystal's structure and ground state.", "The gap in r²SCAN is typically 20 to 30% too narrow, by our tests."], "structure": {"cell": {"a": 9.992, "b": 5.56, "c": 12.964, "beta": 105.21}, "sites": [["K", "8f", 0.1502, 0.2088, 0.6795], ["Zr", "4c", 0.25, 0.25, 0], ["Ge", "8f", 0.0363, 0.2811, 0.3781], ["O", "4e", 0, 0.1391, 0.25], ["O", "8f", 0.1221, 0.4488, 0.8716], ["O", "8f", 0.1268, 0.3404, 0.1022], ["O", "8f", 0.1319, 0.0599, 0.4587]], "relaxed_in": "r²SCAN", "starting_structure": "a measured one from the Crystallography Open Database"}, "values": {"host_band_gap_eV": 5.94, "stable_charges": [1, 0, -2], "transition_levels": [{"charges": "+1/0", "above_valence_band_eV": 0.92, "below_conduction_band_eV": 5.02}, {"charges": "0/-2", "above_valence_band_eV": 4.96, "below_conduction_band_eV": 0.98}]}, "ground_state": {"method": "r²SCAN", "program": "our DFT code", "energy_above_hull_meV_per_atom": 0, "magnetic_order": "none"}, "notes_on_the_results": {"notes": ["As the Fermi level rises through the gap, the defect's charge goes from +1 to 0, then −2. (+1/0) lies 0.92 eV above the valence-band top and 5.02 eV below the conduction-band bottom. (0/−2) lies 4.96 eV above the valence-band top and 0.98 eV below the conduction-band bottom. It takes more than one electron at once (negative U), and there the charge −1 lies 1.57 eV higher.", "Counting from the valence-band top, the study from r²SCAN's energies, in the same gap, has (+1/0) at 1.33 eV; (0/−2) at 4.81 eV. That study's energy at a charge of +1 isn't plain r²SCAN's, whose self-interaction tends to spread a carrier. The trapped hole's energy is taken from its orbital, as calculated in the same structure without that carrier.", "At a charge of 0, it has 5 O at 1.95 to 2.35 Å, where Ge had 4 O at 1.73 to 1.79 Å, and lies 0.4 Å off the site, and one O atom has moved 0.7 Å towards the defect's site. At a charge of +1, with one unpaired electron and 70% of the atoms' spin on one O, it has 5 O at 1.94 to 2.34 Å, where Ge had 4 O at 1.73 to 1.79 Å, and lies 0.5 Å off the site. At a charge of −2, it has 5 O at 1.98 to 2.08 Å, where Ge had 4 O at 1.73 to 1.79 Å, and lies 0.4 Å off the site, and one O atom has moved 1.7 Å towards the defect's site.", "With self-interaction taken out, the study in r²SCAN traps a hole 1.33 eV from the valence-band top, at a charge of +1. Methods can differ by half an eV or more on such a carrier, even on one structure.", "In the study in r²SCAN, but for the move of the conduction-band bottom to HSE06's, the last electron at a charge of −2 is bound hardly more deeply, if at all, than one that traps itself in the perfect crystal, which gains 0.70 eV with its self-interaction avoided. So it may belong or pass to the host, and that charge may not be stable. HSE06 often makes so wide a gap too narrow, by a few tenths of an eV or, in the widest, by over 2 eV, so levels may lie further from one edge or both than is given, and one just inside the true gap may be missed."]}, "run_times": {"this_property": ["Our DFT code, r²SCAN single point (24 atoms, 32 k-points): 12 s on 4 vCPUs (AMD EPYC).", "Our DFT code, HSE06 single point with band energies (24 atoms, 15 k-points, bands at 2 k-points): 73 s on 16 vCPUs (Intel Xeon).", "Our DFT code, r²SCAN single point with band energies (24 atoms, 54 k-points, bands at 4 k-points): 30 s on 4 vCPUs (Intel Xeon).", "Our DFT code, r²SCAN DFPT Γ-point phonons, permittivity and Born charges with their ground state (24 atoms, 32 k-points, further k-points of its own for the field's response): 41 s on 16 vCPUs (AMD EPYC).", "pydefect, finite-size charge corrections, 29 runs: 2 to 6 s each on 4 vCPUs, summing to 80 s.", "Its runs, timed or not, include those on the perfect crystal, and the semilocal search for the defect's structures."]}}